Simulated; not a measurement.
{"formula": "SrTiO3", "space_group": "Imma", "property": "point defect", "of": {"defect": "F on O's site", "site": ["O", "8g", 0.25, 0.5115, 0.25]}, "method": {"name": "r²SCAN supercell at one k-point, searched from several starting structures in PBEsol, corrected for its size, and set against HSE06's band edges", "program": "VASP 6.6.1, with our DFT code for the band edges and the permittivity, and pydefect 0.10.1 for the correction"}, "notes": ["Only the nearest neighbours are listed, so longer bonds may be left out. In such a compound of Ti, HSE06's gap may be too wide as well as too narrow, and the levels' depths err with it. The edges' error also passes into the formation energies of charged states, and of those with a shallow or localised carrier.", "The remaining notes are on the crystal's structure and ground state.", "The gap in r²SCAN is typically 20 to 30% too narrow, by our tests."], "caution": "Some of these results are doubtful; see the notes after them.", "structure": {"cell": {"a": 5.522, "b": 7.805, "c": 5.53}, "sites": [["Sr", "4e", 0, 0.25, 0.5003], ["Ti", "4a", 0, 0, 0], ["O", "4e", 0, 0.25, 0.0228], ["O", "8g", 0.25, 0.5115, 0.25]], "relaxed_in": "r²SCAN", "starting_structure": "a calculated one from the Open Quantum Materials Database"}, "values": {"host_band_gap_eV": 3.38, "stable_charges": [1, 0], "transition_levels": [{"charges": "+1/0", "above_valence_band_eV": 3.38, "below_conduction_band_eV": 0.0, "kind": "shallow donor"}], "formation_energy_with_fermi_level_at_valence_band_top_eV": {"+1": -3.24, "0": 0.14}, "formation_energy_with_fermi_level_in_mid_gap_eV": -1.55, "growth_for_these_energies": {"favours_the_defect": "most", "chemical_potentials_from_elements_at_0_K_eV": {"F": -5.18, "O": -4.65}, "in_equilibrium_with": ["solid SrF₂ from the Materials Project", "solid TiO from the Materials Project"]}}, "ground_state": {"method": "r²SCAN", "program": "our DFT code", "energy_above_hull_meV_per_atom": 0, "magnetic_order": "none"}, "notes_on_the_results": {"notes": ["By its imaginary polar vibration the perfect crystal would distort at 0 K, and these numbers are for the undistorted form.", "Charges from +1 to −1 were calculated, in a supercell of 60 atoms whose images lie 9.6 Å apart. There, at one mean-value k-point, away from Γ, VASP relaxed ten defect structures with PBEsol, and then, with r²SCAN, the best at each charge that the defect held. A relaxation stops, often at its first step in the second functional, once it is predicted to gain under 4 meV more in the first or 8 meV in the second, and that gain is counted. One that runs out of steps may have up to 50 meV left. The size correction (after Kumagai and Oba) uses a static permittivity taken as over 200. In our DFT code's perturbation theory with r²SCAN a polar vibration is imaginary, at 91i cm⁻¹, so the crystal has no static permittivity of its own, and that vibration is taken as real and very soft. Of two sites it is on the one that is lowest at a charge of +1, by 0.03 eV in PBEsol. Its other charges were started only there, and on another site its levels may differ.", "Aligned by the mean electrostatic potential, HSE06's valence-band top lies 0.70 eV below r²SCAN's, and its conduction-band bottom 0.40 eV above r²SCAN's, whose gap is 2.28 eV with the supercell's settings. Unless it is said below, a deep level stays put while those edges move, so its depth changes by that edge's shift.", "The level (+1/0) is shallow: no deeper state of its electron was found by a search that began in PBEsol, and a hydrogen-like model with a calculated band mass of 0.85 free-electron masses binds it by under 0.01 eV.", "At a charge of +1, it has 2 Ti at 2.11 Å and 4 Sr at 2.70 to 2.89 Å, where O had 2 Ti at 1.96 Å and 4 Sr at 2.70 to 2.83 Å.", "At a charge of −1 the extra electrons spread widely from each of the search's usual starting structures that settled in PBEsol, whose conduction band lies too low. So three distorted starting structures were relaxed again at a k-point where that band lies 0.09 eV higher. None gave a settled structure with those electrons localised in the gap. A DX centre isn't ruled out.", "F₂ and O₂ are taken as no richer than at 1000 K and 1 bar, and all else is at 0 K. With the Fermi level less than 3.24 eV above the valence-band top its energy is below zero, so it would form until it had pushed the Fermi level back.", "The remaining notes are on the crystal's structure and ground state.", "The crystal's relaxation began in space group Pnma with 20 atoms in the primitive cell, and ended within 0.03 Å of the higher symmetry of space group Imma."], "on_the_method": {"known_error": "Twenty donors' levels were 0.15 eV from measured ones on average, but the seven deeper than 0.1 eV were 0.4 off and the worst 1.4; formation energies were 0.5 eV off for Schottky and Frenkel pairs, nearly all in halides, and a like calculation of neutral oxygen vacancies was 0.8 eV off."}}, "run_times": {"this_property": ["Our DFT code, r²SCAN single point, 2 runs (10 atoms): 5 s (4×4×4 k-mesh) and 11 s (300 k-points) on 4 vCPUs (Intel Xeon).", "Our DFT code, HSE06 single point with band energies (10 atoms, 4×4×4 k-mesh, bands at 4 k-points): 26 s on 16 vCPUs (Intel Xeon).", "Our DFT code, r²SCAN single point with band energies (10 atoms, 6×6×6 k-mesh, bands at 4 k-points): 8 s on 4 vCPUs (Intel Xeon).", "Our DFT code, r²SCAN DFPT Γ-point phonons, permittivity and Born charges with their ground state (10 atoms, 5×5×5 k-mesh, further k-points of its own for the field's response): 18 s on 16 vCPUs (AMD EPYC).", "pydefect, finite-size charge corrections, 10 runs: 2 s each on 4 vCPUs (AMD EPYC), summing to 20 s.", "Its runs, timed or not, include those on the perfect crystal, and any on an element, but not those behind its hull of competing phases."]}}